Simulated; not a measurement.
{"material": "amorphous Sb₂₄Te₇₆", "family": "chalcogenide glasses", "design": {"Ge": 0, "As": 0, "Sb": 24, "Si": 0, "Ga": 0, "chalcogens": {"Te": 100}}, "nominal_atomic_percent": {"Sb": 24, "Te": 76.0}, "method": "One small cell of this glass, which a learned potential quenched from the melt. r²SCAN-D3 in the DFT code relaxed the atoms without spin, in a cell whose volume the potential had set, and HSE06 was run on the result. A gap lies between a cell's highest filled and lowest empty levels at Γ. The gap without tail states leaves about four orbitals per hundred atoms out of each band. The formation energy is from the elements' crystals, with no correction. The quench is many orders of magnitude faster than any real melt's, and the glass has no hydrogen or pores, so a deposited film may be denser or lighter. This composition may crystallise or unmix when it is really melted. In tests r²SCAN-D3 lowered the potential's resting cells by 20 to 75 meV/atom, so the potential's structures are approximate. No glass with Sb and without Ge was compared with measurements. In such selenides this potential has given Sb four Se at 2.72 Å, where measured Ge–Ga–Sb–Se glasses have three at 2.58 Å, so this network may be its artefact.", "check_against_measurements": "None of these values has been checked against measurements.", "atoms_in_the_cell": {"Sb": 20, "Te": 63}, "shows_crystalline_order": false, "formation_energy_ev_per_atom": 0.039, "r2scan_gap_ev": 0.208, "r2scan_gap_without_tail_states_ev": 0.706, "hse06_gap_ev": 0.299, "hse06_gap_without_tail_states_ev": 0.916, "relaxation": {"converged": true, "steps": 23, "energy_change_ev": -3.529, "largest_force_left_ev_per_angstrom": 0.048}, "structure_from_the_learned_potential": {"cubic_cell_side_angstrom": 14.202, "positions_angstrom": {"Sb": [[0.019, 11.035, 3.473], [2.553, 11.006, 1.143], [1.463, 1.701, 3.124], [7.205, 3.743, 4.443], [9.683, 6.903, 6.138], [7.041, 1.961, 9.369], [7.74, 5.584, 9.765], [7.606, 12.114, 9.134], [4.614, 5.745, 12.133], [5.368, 10.039, 3.542], [10.658, 0.776, 11.544], [1.084, 5.073, 0.357], [4.213, 13.048, 12.432], [14.097, 3.718, 10.192], [11.982, 3.39, 2.859], [11.376, 6.689, 0.5], [7.72, 12.273, 0.174], [4.879, 3.277, 1.097], [4.096, 8.93, 9.728], [11.383, 9.055, 8.925]], "Te": [[9.724, 10.22, 12.726], [2.114, 8.459, 6.188], [7.762, 4.864, 1.844], [4.996, 10.44, 13.743], [11.245, 7.319, 11.329], [7.283, 14.066, 11.301], [8.065, 1.188, 3.459], [4.336, 1.398, 8.687], [11.198, 6.123, 3.309], [1.173, 5.91, 11.592], [12.529, 4.183, 13.923], [1.034, 4.186, 7.651], [11.295, 4.87, 9.848], [2.976, 11.618, 9.833], [12.091, 11.331, 13.831], [8.211, 11.838, 3.041], [0.327, 1.776, 6.341], [8.273, 0.423, 7.193], [10.186, 13.858, 0.332], [9.995, 9.704, 2.832], [4.645, 12.668, 7.695], [1.566, 12.844, 13.422], [2.234, 2.222, 0.309], [12.209, 13.001, 3.944], [8.248, 8.078, 8.451], [1.838, 12.448, 5.088], [5.79, 3.089, 12.442], [6.85, 7.559, 3.32], [3.225, 1.879, 11.288], [11.31, 1.744, 8.862], [2.878, 8.662, 3.127], [13.597, 8.949, 5.398], [3.087, 8.559, 12.398], [0.458, 4.408, 3.34], [4.046, 6.01, 0.919], [5.554, 14.18, 0.686], [10.397, 11.806, 10.152], [14.077, 12.335, 7.686], [12.241, 6.618, 7.439], [11.386, 13.242, 7.649], [9.04, 4.203, 6.718], [8.413, 8.567, 0.787], [5.775, 6.473, 5.783], [4.983, 5.704, 9.116], [7.298, 6.649, 12.4], [9.748, 3.393, 12.309], [7.986, 10.597, 6.387], [13.957, 7.864, 1.099], [10.902, 10.336, 6.066], [1.535, 7.396, 8.822], [13.856, 9.314, 12.862], [6.797, 9.852, 10.825], [3.725, 13.007, 2.902], [13.373, 1.084, 12.534], [11.927, 2.601, 5.69], [0.737, 0.567, 10.265], [4.226, 2.872, 4.274], [13.882, 10.377, 9.731], [5.044, 9.883, 6.462], [6.161, 14.116, 5.447], [13.229, 0.431, 1.942], [3.356, 5.479, 4.663], [9.023, 2.348, 0.864]]}}, "structure_relaxed_by_dft": {"cubic_cell_side_angstrom": 14.202, "positions_angstrom": {"Sb": [[13.872, 11.112, 3.427], [2.227, 10.883, 1.445], [1.312, 1.467, 3.747], [7.576, 3.962, 3.713], [9.306, 7.371, 5.62], [6.897, 2.042, 9.452], [7.623, 5.533, 9.52], [7.482, 12.144, 9.052], [4.985, 5.569, 12.568], [5.361, 10.001, 3.617], [10.374, 0.676, 11.656], [1.387, 4.975, 0.703], [3.787, 13.056, 12.459], [13.772, 4.366, 10.549], [11.982, 3.364, 3.119], [11.795, 6.516, 0.356], [7.764, 12.068, 0.179], [4.79, 2.874, 1.643], [4.15, 9.209, 9.946], [11.409, 9.045, 8.626]], "Te": [[9.971, 9.79, 12.364], [2.027, 8.434, 6.19], [8.76, 5.089, 1.263], [4.714, 10.554, 14.045], [12.22, 7.12, 10.968], [6.962, 13.966, 11.194], [8.727, 1.455, 3.352], [4.156, 1.718, 8.549], [11.531, 6.505, 3.194], [1.972, 5.497, 12.122], [12.939, 3.954, 14.154], [1.142, 4.801, 8.266], [11.234, 5.162, 9.107], [2.763, 11.746, 10.068], [12.09, 11.13, 13.514], [8.195, 11.814, 3.112], [0.095, 1.388, 6.377], [8.078, 0.781, 7.119], [10.106, 13.584, 0.299], [9.969, 9.684, 2.595], [4.574, 12.897, 7.378], [1.339, 12.985, 13.878], [2.231, 2.16, 0.598], [11.885, 13.084, 4.107], [8.113, 8.036, 8.128], [1.628, 12.092, 5.13], [5.671, 2.672, 12.606], [6.829, 7.343, 3.974], [3.281, 1.892, 11.306], [10.518, 1.679, 8.991], [3.014, 8.52, 3.198], [13.866, 8.122, 4.523], [3.446, 8.406, 12.667], [0.431, 4.179, 3.769], [4.557, 5.687, 1.36], [5.628, 13.816, 0.985], [10.228, 11.872, 10.009], [13.906, 12.754, 7.682], [12.245, 6.827, 6.921], [11.072, 13.34, 7.629], [9.12, 4.521, 6.029], [8.657, 8.557, 0.495], [5.508, 6.352, 6.4], [4.789, 5.707, 9.461], [7.89, 6.438, 12.158], [9.68, 3.395, 12.051], [8.247, 10.648, 6.15], [0.084, 8.007, 0.762], [11.126, 10.623, 6.071], [1.282, 7.559, 8.795], [14.049, 9.307, 12.495], [6.676, 10.108, 10.962], [3.721, 12.699, 3.108], [13.18, 0.364, 12.095], [11.812, 2.854, 6.007], [0.062, 1.525, 9.86], [4.167, 2.75, 4.605], [13.78, 10.427, 9.384], [5.162, 10.183, 6.476], [6.144, 14.032, 5.29], [13.053, 0.648, 2.263], [3.271, 5.358, 5.191], [8.772, 2.418, 0.444]]}}, "run_times": ["a learned potential's quench at 0.5 K/ps in LAMMPS, 4 melts to a run, 4 runs (400 atoms): 4,987 to 5,058 s each on 4 vCPUs (AMD EPYC).", "a learned potential's quench of 6 small cells in LAMMPS (82 atoms): 274 s on 4 vCPUs (AMD EPYC).", "r²SCAN-D3 relaxation, 6 runs (77 to 83 atoms): 128 to 1,334 s each on 16 vCPUs (AMD EPYC, Intel Xeon).", "r²SCAN-D3 single point, 6 runs (77 to 83 atoms): 9 to 28 s each on 16 vCPUs (AMD EPYC, Intel Xeon).", "HSE06 single point, 6 runs (77 to 83 atoms): 30 to 166 s each on 16 vCPUs (AMD EPYC, Intel Xeon)."]}